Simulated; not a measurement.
{"series": "Core levels after a step on several surfaces: AlMe₃ monomer binds at X–H and loses Me as CH₄", "what_changes": "the surface", "about": "These values are gathered from the members' own records, and the series may have further members that aren't given here. A pair of members is compared in the methods that have both. The methods disagree on it if two put it in opposite orders, each by more than any stated margin, and it's otherwise too close to tell if one is within that margin. Signs are counted likewise. A percentage is null where the mean size is within the margin. Agreement between methods doesn't show that they're right.", "quantities": [{"quantity": "Al 2p3/2 binding energy from the clean face's vacuum level, in eV", "methods_and_checks": ["Plane-wave PAW DFT in VASP 6.6.1, as the difference of total energies with and without a core hole, corrected on a surface for the hole's periodic images. Each functional takes the same structure, which r²SCAN+rVV10 in our DFT code relaxed, mostly from a learned potential's proposal. Each element's binding energies are tied to one measured line, so the functionals' agreement on their size shows little, and it's their changes between members that test them. The runs have a frozen core, and on our test molecules r²SCAN's 2p shifts of Al, Si, P and S were on average 6 to 7% larger than all-electron PySCF's, by up to 0.6 eV, and some metals' were off by as large a share or more. A small shift whose initial- and final-state parts nearly cancel can be off by a larger one. A member with unlike atoms of an element gives the sort that its note names. Unless the quantity names an element, that atom can be of another element from one member to the next, as the one that binds comes first. Outside metals each face has its own zero, its vacuum level, so a change of binding energy between faces includes that of their potentials, and spectra wouldn't show it as it stands. Members can differ in their site and coverage, and their own records have the known errors."], "members": [{"member": "AlN(10-10), with one NH₂ on each top Al and one H on each top N", "note": "2p3/2 of Al in C2H6Al, bonded to 2 C, and to 2 N of the surface; its own record has a doubt; its sort is unchecked against measurements", "r²SCAN": 77.2, "HSE06": 77.13, "PBEsol": 77.03}, {"member": "GaAs(110), with one OH on each top Ga and one H on each top As", "note": "2p3/2 of Al in C2H6Al, bonded to 2 C, and to 2 O of the surface; its sort is unchecked against measurements", "r²SCAN": 77.14, "HSE06": 77.08, "PBEsol": 77.05}, {"member": "GaN(0001), with OH on three in four of the top Ga atoms and H₂O on the rest", "note": "2p3/2 of Al in C2H6Al, bonded to 2 C, and to 2 O of the surface; its own record has a doubt; its sort is unchecked against measurements", "r²SCAN": 78.27, "HSE06": 78.25, "PBEsol": 78.12}, {"member": "Ge(100)-(2×1), with one H on each dimer atom", "note": "2p3/2 of Al in C2H6Al, bonded to 2 C, and to Ge of the surface; its sort is unchecked against measurements", "r²SCAN": 78.02, "HSE06": 78.02, "PBEsol": 77.94}, {"member": "Ge(100)-(2×1), with one OH and one H on each dimer, and every OH on the same side of the row", "note": "2p3/2 of Al in C2H6Al, bonded to 2 C, and to 2 O of the surface; its sort is unchecked against measurements", "r²SCAN": 77.33, "HSE06": 77.26, "PBEsol": 77.24}, {"member": "Ge(100)-(2×1), with one SH and one H on each dimer, and every SH on the same side of the row", "note": "2p3/2 of Al in C2H6Al, bonded to 2 C, and to 2 S of the surface; its sort is unchecked against measurements", "r²SCAN": 77.8, "HSE06": 77.76, "PBEsol": 77.69}, {"member": "Si(100)-(2×1), with one H on each dimer atom", "note": "2p3/2 of Al in C2H6Al, bonded to 2 C, and to Si of the surface; its sort is unchecked against measurements", "r²SCAN": 78.05, "HSE06": 78.06, "PBEsol": 78.0}, {"member": "Si₀.₅Ge₀.₅(100), with OH on each dimer's Si and H on its Ge, on alternate sides of the row", "note": "2p3/2 of Al in C2H6Al, bonded to 2 C, and to O of the surface; its sort is unchecked against measurements", "r²SCAN": 78.61, "HSE06": 78.61, "PBEsol": 78.47}, {"member": "Si₀.₅Ge₀.₅(100)-(2×1), with one H on each dimer atom", "note": "2p3/2 of Al in C2H6Al, bonded to 2 C, and to Si of the surface; its sort is unchecked against measurements", "r²SCAN": 77.98, "HSE06": 77.99, "PBEsol": 77.92}, {"member": "amorphous Al₂O₃ with 7.2 OH per nm²", "note": "2p3/2 of Al in C2H6Al, bonded to 2 C, and to 2 O of the surface; its sort is unchecked against measurements", "r²SCAN": 78.61, "HSE06": 78.55, "PBEsol": 78.45}, {"member": "amorphous InGaZnO₄ with 6.9 OH per nm²", "note": "2p3/2 of Al in C2H6Al, bonded to 2 C, and to 2 O of the surface; its sort is unchecked against measurements", "r²SCAN": 77.5, "HSE06": 77.46, "PBEsol": 77.38}, {"member": "amorphous Ta₂O₅ with 4.7 OH per nm²", "note": "2p3/2 of Al in C2H6Al, bonded to 2 C, and to 2 O of the surface; its sort is unchecked against measurements", "r²SCAN": 77.18, "HSE06": 77.15, "PBEsol": 77.08}, {"member": "dried amorphous SiO₂, with strained, exposed Si and 1.4 free OH per nm²", "note": "2p3/2 of Al in C2H6Al, bonded to 2 C, and to 2 O of the surface; its sort is unchecked against measurements", "r²SCAN": 79.06, "HSE06": 79.02, "PBEsol": 78.93}, {"member": "hydroxylated anatase TiO₂(001), with 4.7 terminal OH per nm²", "note": "2p3/2 of Al in C2H6Al, bonded to 2 C, and to 2 O of the surface; its own record has a doubt; its sort is unchecked against measurements", "r²SCAN": 78.13, "HSE06": 78.1, "PBEsol": 78.01}, {"member": "hydroxylated bixbyite Y₂O₃(111), with 3.1 bridging OH per nm²", "note": "2p3/2 of Al in C2H6Al, bonded to 2 C, and to 2 O of the surface; its sort is unchecked against measurements", "r²SCAN": 76.59, "HSE06": 76.52, "PBEsol": 76.52}, {"member": "hydroxylated hexagonal La₂O₃(0001), with 10.0 OH per nm²", "note": "2p3/2 of Al in C2H6Al, bonded to 2 C, and to 2 O of the surface; its own record has a doubt; its sort is unchecked against measurements. Its energy was slow to settle, as La₂O₃'s is without a hole too.", "r²SCAN": 76.24, "HSE06": 76.18, "PBEsol": 76.14}, {"member": "hydroxylated monoclinic HfO₂(-111), with 2.3 terminal OH and 2.3 bridging OH per nm²", "note": "2p3/2 of Al in C2H6Al, bonded to 2 C, and to 2 O of the surface; its sort is unchecked against measurements", "r²SCAN": 78.08, "HSE06": 78.04, "PBEsol": 77.96}, {"member": "hydroxylated monoclinic HfO₂(-111), with 2.3 terminal OH, 2.3 bridging OH and 2.3 H₂O per nm²", "note": "2p3/2 of Al in C2H6Al, bonded to 2 C, and to 2 O of the surface; its own record has a doubt; its sort is unchecked against measurements", "r²SCAN": 77.84, "HSE06": 77.79, "PBEsol": 77.71}, {"member": "hydroxylated rutile SnO₂(110), with 4.7 terminal OH and 4.7 bridging OH per nm²", "note": "2p3/2 of Al in C2H6Al, bonded to 2 C, and to 2 O of the surface; its own record has a doubt; its sort is unchecked against measurements", "r²SCAN": 78.22, "HSE06": 78.19, "PBEsol": 78.05}, {"member": "hydroxylated wurtzite ZnO(10-10), with 3.0 terminal OH, 3.0 bridging OH and 3.0 H₂O per nm²", "note": "2p3/2 of Al in C2H6Al, bonded to 2 C, and to 2 O of the surface; its sort is unchecked against measurements", "r²SCAN": 77.62, "HSE06": 77.62, "PBEsol": 77.45}, {"member": "hydroxylated α-Al₂O₃(0001), with 15.3 bridging OH per nm²", "note": "2p3/2 of Al in C2H6Al, bonded to 2 C, and to 2 O of the surface; its sort is unchecked against measurements", "r²SCAN": 77.27, "HSE06": 77.2, "PBEsol": 77.17}, {"member": "hydroxylated β-Ga₂O₃(010), with 5.8 terminal OH and 5.8 bridging OH per nm²", "note": "2p3/2 of Al in C2H6Al, bonded to 2 C, and to 3 O of the surface; its sort is unchecked against measurements", "r²SCAN": 77.68, "HSE06": 77.64, "PBEsol": 77.51}, {"member": "zinc-blende ZnS(110), with one H₂S for each top Zn, a third of them split into SH and H", "note": "2p3/2 of Al in C2H6Al, bonded to 2 C, and to 2 S of the surface; its sort is unchecked against measurements", "r²SCAN": 77.91, "HSE06": 77.88, "PBEsol": 77.8}, {"member": "α-quartz SiO₂(0001) with 9.7 geminal silanols per nm²", "note": "2p3/2 of Al in C2H6Al, bonded to 2 C, and to 2 O of the surface; its sort is unchecked against measurements", "r²SCAN": 78.73, "HSE06": 78.68, "PBEsol": 78.61}, {"member": "α-quartz SiO₂(10-10) with 7.6 vicinal silanols per nm²", "note": "2p3/2 of Al in C2H6Al, bonded to 2 C, and to 2 O of the surface; its sort is unchecked against measurements", "r²SCAN": 78.89, "HSE06": 78.85, "PBEsol": 78.76}, {"member": "β-Si₃N₄(0001) with 6.0 NH₂ and 6.0 NH per nm²", "note": "2p3/2 of Al in C2H6Al, bonded to 2 C, and to 3 N of the surface; its sort is unchecked against measurements", "r²SCAN": 76.68, "HSE06": 76.62, "PBEsol": 76.55}], "agreement": {"margin": 0.1, "all methods": {"on_each_member's_sign": {"agree": 26, "disagree": 0}, "on_each_pair's_order": {"agree": 297, "disagree": 0, "too_close_to_tell": 28}}, "HSE06 against r²SCAN": {"on_each_member's_sign": {"agree": 26, "disagree": 0}, "on_each_pair's_order": {"agree": 301, "disagree": 0, "too_close_to_tell": 24}, "mean_difference": -0.0377, "mean_absolute_difference_as_percent_of_the_mean_size": 0.1, "mean_absolute_difference_in_changes_between_members_as_percent_of_their_mean_size": 3.5}, "PBEsol against r²SCAN": {"on_each_member's_sign": {"agree": 26, "disagree": 0}, "on_each_pair's_order": {"agree": 298, "disagree": 0, "too_close_to_tell": 27}, "mean_difference": -0.119, "mean_absolute_difference_as_percent_of_the_mean_size": 0.2, "mean_absolute_difference_in_changes_between_members_as_percent_of_their_mean_size": 4.8}}}, {"quantity": "C 1s binding energy from the clean face's vacuum level, in eV", "methods_and_checks": ["Plane-wave PAW DFT in VASP 6.6.1, as the difference of total energies with and without a core hole, corrected on a surface for the hole's periodic images. Each functional takes the same structure, which r²SCAN+rVV10 in our DFT code relaxed, mostly from a learned potential's proposal. Each element's binding energies are tied to one measured line, so the functionals' agreement on their size shows little, and it's their changes between members that test them. The runs have a frozen core, and on our test molecules r²SCAN's 2p shifts of Al, Si, P and S were on average 6 to 7% larger than all-electron PySCF's, by up to 0.6 eV, and some metals' were off by as large a share or more. A small shift whose initial- and final-state parts nearly cancel can be off by a larger one. A member with unlike atoms of an element gives the sort that its note names. Unless the quantity names an element, that atom can be of another element from one member to the next, as the one that binds comes first. Outside metals each face has its own zero, its vacuum level, so a change of binding energy between faces includes that of their potentials, and spectra wouldn't show it as it stands. Members can differ in their site and coverage, and their own records have the known errors."], "members": [{"member": "AlN(10-10), with one NH₂ on each top Al and one H on each top N", "note": "1s of C in C2H6Al, bonded to 3 H and Al; its own record has a doubt; its sort is unchecked against measurements", "r²SCAN": 287.75, "HSE06": 287.78, "PBEsol": 287.78}, {"member": "GaAs(110), with one OH on each top Ga and one H on each top As", "note": "1s of C in C2H6Al, bonded to 3 H and Al; its sort is unchecked against measurements", "r²SCAN": 287.51, "HSE06": 287.55, "PBEsol": 287.59}, {"member": "GaN(0001), with OH on three in four of the top Ga atoms and H₂O on the rest", "note": "1s of C in C2H6Al, bonded to 3 H and Al; its own record has a doubt; its sort is unchecked against measurements", "r²SCAN": 287.89, "HSE06": 287.95, "PBEsol": 287.98}, {"member": "Ge(100)-(2×1), with one H on each dimer atom", "note": "1s of C in C2H6Al, bonded to 3 H and Al; its sort is unchecked against measurements", "r²SCAN": 288.53, "HSE06": 288.55, "PBEsol": 288.58}, {"member": "Ge(100)-(2×1), with one OH and one H on each dimer, and every OH on the same side of the row", "note": "1s of C in C2H6Al, bonded to 3 H and Al; its sort is unchecked against measurements", "r²SCAN": 287.73, "HSE06": 287.76, "PBEsol": 287.84}, {"member": "Ge(100)-(2×1), with one SH and one H on each dimer, and every SH on the same side of the row", "note": "1s of C in C2H6Al, bonded to 3 H and Al; its sort is unchecked against measurements", "r²SCAN": 288.1, "HSE06": 288.13, "PBEsol": 288.19}, {"member": "Si(100)-(2×1), with one H on each dimer atom", "note": "1s of C in C2H6Al, bonded to 3 H and Al; its sort is unchecked against measurements", "r²SCAN": 288.52, "HSE06": 288.55, "PBEsol": 288.58}, {"member": "Si₀.₅Ge₀.₅(100), with OH on each dimer's Si and H on its Ge, on alternate sides of the row", "note": "1s of C in C2H6Al, bonded to 3 H and Al; its sort is unchecked against measurements", "r²SCAN": 288.6, "HSE06": 288.65, "PBEsol": 288.66}, {"member": "Si₀.₅Ge₀.₅(100)-(2×1), with one H on each dimer atom", "note": "1s of C in C2H6Al, bonded to 3 H and Al; its sort is unchecked against measurements", "r²SCAN": 288.5, "HSE06": 288.52, "PBEsol": 288.55}, {"member": "amorphous Al₂O₃ with 7.2 OH per nm²", "note": "1s of C in C2H6Al, bonded to 3 H and Al; its sort is unchecked against measurements", "r²SCAN": 288.67, "HSE06": 288.7, "PBEsol": 288.68}, {"member": "amorphous InGaZnO₄ with 6.9 OH per nm²", "note": "1s of C in C2H6Al, bonded to 3 H and Al; its sort is unchecked against measurements", "r²SCAN": 287.8, "HSE06": 287.85, "PBEsol": 287.87}, {"member": "amorphous Ta₂O₅ with 4.7 OH per nm²", "note": "1s of C in C2H6Al, bonded to 3 H and Al; its sort is unchecked against measurements", "r²SCAN": 287.4, "HSE06": 287.45, "PBEsol": 287.49}, {"member": "dried amorphous SiO₂, with strained, exposed Si and 1.4 free OH per nm²", "note": "1s of C in C2H6Al, bonded to 3 H and Al; its sort is unchecked against measurements", "r²SCAN": 288.67, "HSE06": 288.7, "PBEsol": 288.73}, {"member": "hydroxylated anatase TiO₂(001), with 4.7 terminal OH per nm²", "note": "1s of C in C2H6Al, bonded to 3 H and Al; the mean of 1 at 288.02 and 1 at 288.36 in r²SCAN; its own record has a doubt; its sort is unchecked against measurements", "r²SCAN": 288.19, "HSE06": 288.24, "PBEsol": 288.27}, {"member": "hydroxylated bixbyite Y₂O₃(111), with 3.1 bridging OH per nm²", "note": "1s of C in C2H6Al, bonded to 3 H and Al; the mean of 1 at 286.97 and 1 at 287.49 in r²SCAN; its sort is unchecked against measurements", "r²SCAN": 287.23, "HSE06": 287.25, "PBEsol": 287.32}, {"member": "hydroxylated hexagonal La₂O₃(0001), with 10.0 OH per nm²", "note": "1s of C in C2H6Al, bonded to 3 H and Al; its own record has a doubt; its sort is unchecked against measurements. Its energy was slow to settle, as La₂O₃'s is without a hole too.", "r²SCAN": 287.24, "HSE06": 287.28, "PBEsol": 287.31}, {"member": "hydroxylated monoclinic HfO₂(-111), with 2.3 terminal OH and 2.3 bridging OH per nm²", "note": "1s of C in C2H6Al, bonded to 3 H and Al, and to Hf of the surface; its sort is unchecked against measurements", "r²SCAN": 288.67, "HSE06": 288.72, "PBEsol": 288.72}, {"member": "hydroxylated monoclinic HfO₂(-111), with 2.3 terminal OH, 2.3 bridging OH and 2.3 H₂O per nm²", "note": "1s of C in C2H6Al, bonded to 3 H and Al; the mean of 1 at 288.04 and 1 at 288.19 in r²SCAN; its own record has a doubt; its sort is unchecked against measurements", "r²SCAN": 288.12, "HSE06": 288.17, "PBEsol": 288.18}, {"member": "hydroxylated rutile SnO₂(110), with 4.7 terminal OH and 4.7 bridging OH per nm²", "note": "1s of C in C2H6Al, bonded to 3 H and Al; its own record has a doubt; its sort is unchecked against measurements", "r²SCAN": 288.04, "HSE06": 288.09, "PBEsol": 288.09}, {"member": "hydroxylated wurtzite ZnO(10-10), with 3.0 terminal OH, 3.0 bridging OH and 3.0 H₂O per nm²", "note": "1s of C in C2H6Al, bonded to 3 H and Al; its sort is unchecked against measurements", "r²SCAN": 287.85, "HSE06": 287.94, "PBEsol": 287.86}, {"member": "hydroxylated α-Al₂O₃(0001), with 15.3 bridging OH per nm²", "note": "1s of C in C2H6Al, bonded to 3 H and Al; its sort is unchecked against measurements", "r²SCAN": 287.47, "HSE06": 287.49, "PBEsol": 287.57}, {"member": "hydroxylated β-Ga₂O₃(010), with 5.8 terminal OH and 5.8 bridging OH per nm²", "note": "1s of C in C2H6Al, bonded to 3 H and Al; the mean of 1 at 287.64 and 1 at 287.91 in r²SCAN; its sort is unchecked against measurements", "r²SCAN": 287.77, "HSE06": 287.83, "PBEsol": 287.83}, {"member": "zinc-blende ZnS(110), with one H₂S for each top Zn, a third of them split into SH and H", "note": "1s of C in C2H6Al, bonded to 3 H and Al; its sort is unchecked against measurements", "r²SCAN": 288.08, "HSE06": 288.11, "PBEsol": 288.15}, {"member": "α-quartz SiO₂(0001) with 9.7 geminal silanols per nm²", "note": "1s of C in C2H6Al, bonded to 3 H and Al; its sort is unchecked against measurements", "r²SCAN": 288.6, "HSE06": 288.64, "PBEsol": 288.67}, {"member": "α-quartz SiO₂(10-10) with 7.6 vicinal silanols per nm²", "note": "1s of C in C2H6Al, bonded to 3 H and Al; its sort is unchecked against measurements", "r²SCAN": 288.57, "HSE06": 288.61, "PBEsol": 288.64}, {"member": "β-Si₃N₄(0001) with 6.0 NH₂ and 6.0 NH per nm²", "note": "1s of C in C2H6Al, bonded to 3 H and Al; its sort is unchecked against measurements", "r²SCAN": 286.84, "HSE06": 286.86, "PBEsol": 286.94}], "agreement": {"margin": 0.1, "all methods": {"on_each_member's_sign": {"agree": 26, "disagree": 0}, "on_each_pair's_order": {"agree": 272, "disagree": 0, "too_close_to_tell": 53}}, "HSE06 against r²SCAN": {"on_each_member's_sign": {"agree": 26, "disagree": 0}, "on_each_pair's_order": {"agree": 275, "disagree": 0, "too_close_to_tell": 50}, "mean_difference": 0.0396, "mean_absolute_difference_as_percent_of_the_mean_size": 0.0, "mean_absolute_difference_in_changes_between_members_as_percent_of_their_mean_size": 2.9}, "PBEsol against r²SCAN": {"on_each_member's_sign": {"agree": 26, "disagree": 0}, "on_each_pair's_order": {"agree": 272, "disagree": 0, "too_close_to_tell": 53}, "mean_difference": 0.0665, "mean_absolute_difference_as_percent_of_the_mean_size": 0.0, "mean_absolute_difference_in_changes_between_members_as_percent_of_their_mean_size": 4.6}}}, {"quantity": "shift from the substrate's own line, of a surface atom that the species has changed, in eV", "methods_and_checks": ["Plane-wave PAW DFT in VASP 6.6.1, as the difference of total energies with and without a core hole, corrected on a surface for the hole's periodic images. Each functional takes the same structure, which r²SCAN+rVV10 in our DFT code relaxed, mostly from a learned potential's proposal. Each element's binding energies are tied to one measured line, so the functionals' agreement on their size shows little, and it's their changes between members that test them. The runs have a frozen core, and on our test molecules r²SCAN's 2p shifts of Al, Si, P and S were on average 6 to 7% larger than all-electron PySCF's, by up to 0.6 eV, and some metals' were off by as large a share or more. A small shift whose initial- and final-state parts nearly cancel can be off by a larger one. A member with unlike atoms of an element gives the sort that its note names. Unless the quantity names an element, that atom can be of another element from one member to the next, as the one that binds comes first. Outside metals each face has its own zero, its vacuum level, so a change of binding energy between faces includes that of their potentials, and spectra wouldn't show it as it stands. Members can differ in their site and coverage, and their own records have the known errors."], "members": [{"member": "AlN(10-10), with one NH₂ on each top Al and one H on each top N", "note": "1s of surface N bonded to 3 Al, and to Al of the species; its own record has a doubt; its sort is unchecked against measurements", "r²SCAN": 0.04, "HSE06": 0.04, "PBEsol": 0.04}, {"member": "Ge(100)-(2×1), with one H on each dimer atom", "note": "3d5/2 of surface Ge bonded to 3 Ge, and to Al of the species; its sort is unchecked against measurements", "r²SCAN": -0.25, "HSE06": -0.23, "PBEsol": -0.23}, {"member": "Si(100)-(2×1), with one H on each dimer atom", "note": "2p3/2 of surface Si bonded to 3 Si, and to Al of the species; its sort is unchecked against measurements", "r²SCAN": -0.21, "HSE06": -0.19, "PBEsol": -0.18}, {"member": "Si₀.₅Ge₀.₅(100)-(2×1), with one H on each dimer atom", "note": "2p3/2 of surface Si bonded to 3 Ge, and to Al of the species; its sort is unchecked against measurements", "r²SCAN": -0.28, "HSE06": -0.26, "PBEsol": -0.25}, {"member": "TiN(111), with a full layer of NH in the places of the next N", "note": "1s of surface N bonded to 3 Ti, and to Al of the species; its sort is unchecked against measurements", "r²SCAN": -1.3, "RPBE": -1.32, "PBEsol": -1.32}, {"member": "amorphous Al₂O₃ with 7.2 OH per nm²", "note": "1s of surface O bonded to H and Al, and to Al of the species; its sort is unchecked against measurements", "r²SCAN": 2.13, "HSE06": 2.14, "PBEsol": 2.07}, {"member": "amorphous InGaZnO₄ with 6.9 OH per nm²", "note": "1s of surface O bonded to Ga and In, and to Al of the species; its sort is unchecked against measurements", "r²SCAN": 0.76, "HSE06": 0.77, "PBEsol": 0.72}, {"member": "amorphous Ta₂O₅ with 4.7 OH per nm²", "note": "1s of surface O bonded to Ta, and to Al of the species; its sort is unchecked against measurements", "r²SCAN": -0.59, "HSE06": -0.69, "PBEsol": -0.63}, {"member": "dried amorphous SiO₂, with strained, exposed Si and 1.4 free OH per nm²", "note": "1s of surface O bonded to Si, and to Al of the species; its sort is unchecked against measurements", "r²SCAN": -1.53, "HSE06": -1.58, "PBEsol": -1.51}, {"member": "hydroxylated anatase TiO₂(001), with 4.7 terminal OH per nm²", "note": "1s of surface O bonded to Ti, and to Al of the species; its own record has a doubt; its sort is unchecked against measurements", "r²SCAN": -0.05, "HSE06": -0.15, "PBEsol": -0.01}, {"member": "hydroxylated bixbyite Y₂O₃(111), with 3.1 bridging OH per nm²", "note": "1s of surface O bonded to 3 Y, and to Al of the species; its sort is unchecked against measurements", "r²SCAN": 0.77, "HSE06": 0.79, "PBEsol": 0.68}, {"member": "hydroxylated hexagonal La₂O₃(0001), with 10.0 OH per nm²", "note": "1s of surface O bonded to 3 La, and to Al of the species; its own record has a doubt; its sort is unchecked against measurements. Its energy was slow to settle, as La₂O₃'s is without a hole too.", "r²SCAN": 0.49, "HSE06": 0.5, "PBEsol": 0.41}, {"member": "hydroxylated monoclinic HfO₂(-111), with 2.3 terminal OH and 2.3 bridging OH per nm²", "note": "1s of surface O bonded to 2 Hf, and to Al of the species; its sort is unchecked against measurements", "r²SCAN": -0.03, "HSE06": -0.04, "PBEsol": -0.07}, {"member": "hydroxylated monoclinic HfO₂(-111), with 2.3 terminal OH, 2.3 bridging OH and 2.3 H₂O per nm²", "note": "1s of surface O bonded to H and Hf, and to Al of the species; the mean of 1 at 1.97 and 1 at 2.23 in r²SCAN; its own record has a doubt; its sort is unchecked against measurements", "r²SCAN": 2.1, "HSE06": 2.08, "PBEsol": 1.91}, {"member": "hydroxylated rutile SnO₂(110), with 4.7 terminal OH and 4.7 bridging OH per nm²", "note": "1s of surface O bonded to 2 Sn, and to Al of the species; its own record has a doubt; its sort is unchecked against measurements", "r²SCAN": 0.2, "HSE06": 0.18, "PBEsol": 0.22}, {"member": "hydroxylated wurtzite ZnO(10-10), with 3.0 terminal OH, 3.0 bridging OH and 3.0 H₂O per nm²", "note": "1s of surface O bonded to H and Zn, and to Al of the species; the mean of 1 at 1.17 and 1 at 2.22 in r²SCAN; its sort is unchecked against measurements", "r²SCAN": 1.69, "HSE06": 1.71, "PBEsol": 1.52}, {"member": "hydroxylated α-Al₂O₃(0001), with 15.3 bridging OH per nm²", "note": "1s of surface O bonded to 2 Al, and to Al of the species; its sort is unchecked against measurements", "r²SCAN": -0.11, "HSE06": -0.11, "PBEsol": -0.11}, {"member": "hydroxylated β-Ga₂O₃(010), with 5.8 terminal OH and 5.8 bridging OH per nm²", "note": "1s of surface O bonded to 2 Ga, and to Al of the species; its sort is unchecked against measurements", "r²SCAN": -0.36, "HSE06": -0.39, "PBEsol": -0.34}, {"member": "zinc-blende ZnS(110), with one H₂S for each top Zn, a third of them split into SH and H", "note": "2p3/2 of surface S bonded to H and Zn, and to Al of the species; its sort is unchecked against measurements", "r²SCAN": 0.83, "HSE06": 0.85, "PBEsol": 0.71}, {"member": "α-quartz SiO₂(0001) with 9.7 geminal silanols per nm²", "note": "1s of surface O bonded to Si, and to Al of the species; its sort is unchecked against measurements", "r²SCAN": -1.25, "HSE06": -1.29, "PBEsol": -1.2}, {"member": "α-quartz SiO₂(10-10) with 7.6 vicinal silanols per nm²", "note": "1s of surface O bonded to Si, and to Al of the species; its sort is unchecked against measurements", "r²SCAN": -1.11, "HSE06": -1.14, "PBEsol": -1.05}, {"member": "β-Si₃N₄(0001) with 6.0 NH₂ and 6.0 NH per nm²", "note": "1s of surface N bonded to 2 Si, and to Al of the species; its sort is unchecked against measurements", "r²SCAN": -0.58, "HSE06": -0.56, "PBEsol": -0.54}], "agreement": {"margin": 0.1, "all methods": {"on_each_member's_sign": {"agree": 19, "disagree": 0, "too_close_to_tell": 3}, "on_each_pair's_order": {"agree": 213, "disagree": 0, "too_close_to_tell": 18}}, "PBEsol against r²SCAN": {"on_each_member's_sign": {"agree": 19, "disagree": 0, "too_close_to_tell": 3}, "on_each_pair's_order": {"agree": 215, "disagree": 0, "too_close_to_tell": 16}, "mean_difference": -0.0236, "mean_absolute_difference_as_percent_of_the_mean_size": 7.1, "mean_absolute_difference_in_changes_between_members_as_percent_of_their_mean_size": 6.7}, "HSE06 against r²SCAN": {"on_each_member's_sign": {"agree": 18, "disagree": 0, "too_close_to_tell": 3}, "on_each_pair's_order": {"agree": 193, "disagree": 0, "too_close_to_tell": 17}, "mean_difference": -0.011, "mean_absolute_difference_as_percent_of_the_mean_size": 3.7, "mean_absolute_difference_in_changes_between_members_as_percent_of_their_mean_size": 3.5}}}, {"quantity": "Al 2p3/2 binding energy from the Fermi level, in eV", "methods_and_checks": ["Plane-wave PAW DFT in VASP 6.6.1, as the difference of total energies with and without a core hole, corrected on a surface for the hole's periodic images. Each functional takes the same structure, which r²SCAN+rVV10 in our DFT code relaxed, mostly from a learned potential's proposal. Each element's binding energies are tied to one measured line, so the functionals' agreement on their size shows little, and it's their changes between members that test them. The runs have a frozen core, and on our test molecules r²SCAN's 2p shifts of Al, Si, P and S were on average 6 to 7% larger than all-electron PySCF's, by up to 0.6 eV, and some metals' were off by as large a share or more. A small shift whose initial- and final-state parts nearly cancel can be off by a larger one. A member with unlike atoms of an element gives the sort that its note names. Unless the quantity names an element, that atom can be of another element from one member to the next, as the one that binds comes first. Outside metals each face has its own zero, its vacuum level, so a change of binding energy between faces includes that of their potentials, and spectra wouldn't show it as it stands. Members can differ in their site and coverage, and their own records have the known errors."], "members": [{"member": "TiN(111), with a full layer of NH in the places of the next N", "note": "2p3/2 of Al in C2H6Al, bonded to 2 C, and to 2 N of the surface; its sort is unchecked against measurements", "r²SCAN": 73.11, "RPBE": 73.02, "PBEsol": 72.94}, {"member": "TiN(111), with a full layer of O in the places of the next N, and H on one O in three", "note": "2p3/2 of Al in C2H6Al, bonded to 2 C, and to 2 O of the surface; its sort is unchecked against measurements", "r²SCAN": 73.7, "RPBE": 73.64, "PBEsol": 73.51}], "agreement": {"margin": 0.1, "all methods": {"on_each_member's_sign": {"agree": 2, "disagree": 0}, "on_each_pair's_order": {"agree": 1, "disagree": 0}}, "RPBE against r²SCAN": {"on_each_member's_sign": {"agree": 2, "disagree": 0}, "on_each_pair's_order": {"agree": 1, "disagree": 0}, "mean_difference": -0.075, "mean_absolute_difference_as_percent_of_the_mean_size": 0.1, "mean_absolute_difference_in_changes_between_members_as_percent_of_their_mean_size": 5.1}, "PBEsol against r²SCAN": {"on_each_member's_sign": {"agree": 2, "disagree": 0}, "on_each_pair's_order": {"agree": 1, "disagree": 0}, "mean_difference": -0.18, "mean_absolute_difference_as_percent_of_the_mean_size": 0.2, "mean_absolute_difference_in_changes_between_members_as_percent_of_their_mean_size": 3.4}}}, {"quantity": "C 1s binding energy from the Fermi level, in eV", "methods_and_checks": ["Plane-wave PAW DFT in VASP 6.6.1, as the difference of total energies with and without a core hole, corrected on a surface for the hole's periodic images. Each functional takes the same structure, which r²SCAN+rVV10 in our DFT code relaxed, mostly from a learned potential's proposal. Each element's binding energies are tied to one measured line, so the functionals' agreement on their size shows little, and it's their changes between members that test them. The runs have a frozen core, and on our test molecules r²SCAN's 2p shifts of Al, Si, P and S were on average 6 to 7% larger than all-electron PySCF's, by up to 0.6 eV, and some metals' were off by as large a share or more. A small shift whose initial- and final-state parts nearly cancel can be off by a larger one. A member with unlike atoms of an element gives the sort that its note names. Unless the quantity names an element, that atom can be of another element from one member to the next, as the one that binds comes first. Outside metals each face has its own zero, its vacuum level, so a change of binding energy between faces includes that of their potentials, and spectra wouldn't show it as it stands. Members can differ in their site and coverage, and their own records have the known errors."], "members": [{"member": "TiN(111), with a full layer of NH in the places of the next N", "note": "1s of C in C2H6Al, bonded to 3 H and Al; its own record has a doubt; its sort is unchecked against measurements. With a hole in every cell the work function is under 2 eV, so the species probably draws too many electrons.", "r²SCAN": 283.97, "RPBE": 283.94, "PBEsol": 283.97}, {"member": "TiN(111), with a full layer of O in the places of the next N, and H on one O in three", "note": "1s of C in C2H6Al, bonded to 3 H and Al; the mean of 1 at 283.37 and 1 at 284.03 in r²SCAN; its own record has a doubt; its sort is unchecked against measurements. With a hole in every cell the work function is under 2 eV, so the species probably draws too many electrons.", "r²SCAN": 283.7, "RPBE": 283.81, "PBEsol": 283.76}], "agreement": {"margin": 0.1, "all methods": {"on_each_member's_sign": {"agree": 2, "disagree": 0}, "on_each_pair's_order": {"agree": 1, "disagree": 0}}, "RPBE against r²SCAN": {"on_each_member's_sign": {"agree": 2, "disagree": 0}, "on_each_pair's_order": {"agree": 1, "disagree": 0}, "mean_difference": 0.04, "mean_absolute_difference_as_percent_of_the_mean_size": 0.0, "mean_absolute_difference_in_changes_between_members_as_percent_of_their_mean_size": 51.9}, "PBEsol against r²SCAN": {"on_each_member's_sign": {"agree": 2, "disagree": 0}, "on_each_pair's_order": {"agree": 1, "disagree": 0}, "mean_difference": 0.03, "mean_absolute_difference_as_percent_of_the_mean_size": 0.0, "mean_absolute_difference_in_changes_between_members_as_percent_of_their_mean_size": 22.2}}}]}